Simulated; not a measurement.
{"formula": "LaMnAlGe2", "space_group": "I-4m2", "property": "magnetic moments under pressure", "method": {"name": "r²SCAN, from cells of slightly less and more volume with the shape and atoms relaxed, at 0 K", "program": "dft", "known_error": "In our tests of r²SCAN on three strongly magnetic metals, the net moment's fall with pressure was within 12% of the measured one in two of them, but three times too small in YFe₂, and in 29 crystals whose d ln m/d ln V was 1 or more, another meta-GGA found no magnetic order in half, and typically differed by a factor of two in the rest."}, "notes": ["The remaining notes are on the crystal's structure and ground state.", "r²SCAN can give a metal moments that are too large, or that the real one lacks, and can choose the wrong order."], "structure": {"cell": {"a": 4.149, "c": 11.517}, "sites": [["La", "2a", 0, 0, 0], ["Mn", "2c", 0, 0.5, 0.25], ["Al", "2d", 0, 0.5, 0.75], ["Ge", "4e", 0, 0, 0.3835]], "relaxed_in": "r²SCAN", "starting_structure": "a calculated one from the Alexandria database"}, "values": {"log_moment_slope_with_log_volume": 0.55, "hydrostatic_bulk_modulus_GPa": 77.8}, "ground_state": {"method": "r²SCAN", "program": "dft", "energy_above_hull_meV_per_atom": 0, "magnetic_order": "antiferromagnetic"}, "notes_on_the_results": {"notes": ["With 2% less and more volume (steps of 0.02 in ln V), and the shape and atoms relaxed, in the same magnetic order, the pressure changes by +1.63 and −1.48 GPa, which is a bulk modulus of 77.8 GPa. Each 1% of volume changes a by 0.30% and c by 0.40%.", "The integral of the spin density's size, which is 0.90 μB per atom, changes by −1.13% when squeezed and by +1.07% when stretched, so d ln m/d ln V is 0.55."]}, "run_times": {"this_property": ["r²SCAN relaxation in a fixed cell, 5 runs (10 atoms, 432 k-points, spin-polarised): from 24 s to 47 s (both of those: 2 steps) on 16 vCPUs (Intel Xeon), summing to 2.9 min."]}}